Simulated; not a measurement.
{"formula": "CsRh(SeO4)2", "space_group": "P-3", "property": "electric field gradients and quadrupole couplings", "method": {"name": "r²SCAN", "program": "dft", "known_error": "In our tests on 74 crystals, 83 quadrupole couplings of various elements lay typically 10% from the measured ones, and within 25% four times in five, though small ones can be far off."}, "notes": ["The gradients are for atoms at rest. Vzz is the tensor's principal value of largest size. A coupling is the size of eQVzz/h, for the isotope's tabulated quadrupole moment Q (Stone, IAEA, INDC(NDS)-0833, 2021). A site's number counts its element's sites in the structure's order.", "The remaining notes are on the crystal's structure and ground state.", "In our tests on compounds of Rh, Ir, Pd, Pt or Au with oxygen or a halogen, the gap in r²SCAN was typically 30 to 50% narrower than HSE06's, which may itself be too wide."], "values": {"sites": {"Cs": {"Vzz_1e21_V_per_m2": 5.67, "asymmetry": 0.0, "isotope": "133Cs", "quadrupole_coupling_size_MHz": 0.471, "highest_NQR_line_MHz": 0.101}, "Rh": {"Vzz_1e21_V_per_m2": -3.24, "asymmetry": 0.0}, "Se": {"Vzz_1e21_V_per_m2": -6.96, "asymmetry": 0.0}, "O1": {"Vzz_1e21_V_per_m2": 17.6, "asymmetry": 0.0, "Vzz_axis": "along c (towards a neighbouring Se)", "isotope": "17O", "quadrupole_coupling_size_MHz": 10.9, "highest_NQR_line_MHz": 3.28}, "O2": {"Vzz_1e21_V_per_m2": 17.8, "asymmetry": 0.53, "Vzz_axis": "towards a neighbouring Se", "isotope": "17O", "quadrupole_coupling_size_MHz": 11.0, "highest_NQR_line_MHz": 3.15}}}, "structure": {"cell": {"a": 4.953, "c": 9.198}, "sites": [["Cs", "1a", 0, 0, 0], ["Rh", "1b", 0, 0, 0.5], ["Se", "2d", "1/3", "2/3", 0.3132], ["O", "2d", "1/3", "2/3", 0.1369], ["O", "6g", 0.0206, 0.3353, 0.3674]], "relaxed_in": "r²SCAN", "starting_structure": "a calculated one, made by putting other elements into a structure from the Materials Project or the Crystallography Open Database and relaxing it with the learned potential PET-OMat"}, "ground_state": {"method": "r²SCAN", "program": "dft", "energy_above_hull_meV_per_atom": 0, "magnetic_order": "none"}, "notes_on_the_results": {"notes": ["By Löwdin's projections, O1's p orbital along the axis of Vzz holds 1.34 electrons, and the two across it 1.78 each on average; O2's p orbital along the axis of Vzz holds 1.35 electrons, and the two across it 1.78 each on average. These counts move charge from anions to cations, so they compare only between sites with like neighbours, and to about 0.03 electron. In our tests such counts followed large changes of a gradient, but not always those of about 10%."]}, "run_times": {"this_property": ["r²SCAN single point with electric field gradients (12 atoms, 243 k-points): 20 s on 4 vCPUs (Intel Xeon).", "r²SCAN single point (12 atoms, 243 k-points): 25 s on 4 vCPUs (Intel Xeon).", "Together these used 3.0 vCPU-minutes."]}}